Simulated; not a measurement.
{"formula": "YRu2P2", "space_group": "I4/mmm", "property": "phonon spectrum", "method": {"name": "harmonic phonons by finite displacements in r²SCAN", "program": "The DFT code for the forces and phonopy 4.13 for the interpolation, with our own scripts for the force constants and sums", "known_error": "In our tests on crystals that r²SCAN makes metals without moments, the entropy at 298 K was typically 2% from the measured one and at worst 13% too low (13 crystals), the highest optical frequency at Γ, without any longitudinal shift, typically 4% and at worst 14% (14), and the zone's boundary wasn't tested."}, "notes": ["The force constants are from frozen waves at 10 distinct wavevectors, on a superlattice that is at least 11 Å across.", "The electrons are smeared by 0.15 eV, which weakens any anomaly that comes from the Fermi surface.", "The sums over the modes are given whether or not the crystal survives to each temperature, and leave out anharmonicity, thermal expansion and the electrons' part.", "The k-points can move a metal's low modes far: in our tests a denser mesh raised one by half in one metal, and made a large imaginary one real in another.", "An instability that the Fermi surface causes between the calculated wavevectors could be missed, as could a weak one to a uniform strain.", "The Debye temperature is that of a Debye spectrum with the same mean frequency, and can lie far from the usual one, which rests on the sound waves.", "The dispersion's lines are in the reciprocal axes of the conventional cell, and run from Γ up to the wave that doubles the primitive cell. A point with * is interpolated, which is least sure for the lowest branches, and can make a real mode imaginary.", "Wavevectors q are in the reciprocal axes of the conventional cell."], "structure": {"cell": {"a": 4.032, "c": 9.569}, "sites": [["Y", "2a", 0, 0, 0], ["Ru", "4d", 0, 0.5, 0.25], ["P", "4e", 0, 0, 0.3739]], "relaxed_in": "r²SCAN", "starting_structure": "a calculated one from the Materials Project"}, "values": {"has_imaginary_modes": false, "highest_frequency_cm-1": 415, "optical_frequencies_at_gamma_cm-1": [102, 126, 126, 182, 236, 236, 321, 324, 324, 350, 350, 415], "frequencies_at_zone_boundary_cm-1": {"q = (0, 0, 1)": [90, 90, 112, 112, 138, 154, 156, 226, 226, 289, 315, 315, 349, 349, 373], "q = (1/2, 0, 1/2)": [98, 122, 127, 147, 160, 180, 190, 225, 230, 313, 336, 336, 337, 365, 384], "q = (1/2, 1/2, 0)": [100, 126, 127, 138, 143, 168, 170, 207, 227, 327, 333, 345, 348, 393, 402]}, "dispersion_cm-1": {"(ζ, 0, 0)": {"ζ = 0": [0, 0, 0, 102, 126, 126, 182, 236, 236, 321, 324, 324, 350, 350, 415], "ζ = 1/4*": [74, 85, 113, 125, 147, 156, 171, 224, 250, 315, 331, 338, 345, 360, 386], "ζ = 1/2": [102, 121, 125, 151, 159, 186, 188, 225, 230, 311, 335, 337, 341, 364, 382], "ζ = 3/4*": [98, 119, 130, 135, 149, 151, 170, 217, 242, 316, 323, 325, 343, 352, 370], "ζ = 1": [90, 90, 112, 112, 138, 154, 156, 226, 226, 289, 315, 315, 349, 349, 373]}, "(ζ, ζ, 0)": {"ζ = 0": [0, 0, 0, 102, 126, 126, 182, 236, 236, 321, 324, 324, 350, 350, 415], "ζ = 1/8*": [53, 55, 98, 110, 134, 145, 176, 238, 241, 315, 327, 335, 350, 352, 397], "ζ = 1/4": [96, 102, 116, 134, 150, 163, 191, 232, 233, 311, 332, 333, 354, 364, 390], "ζ = 3/8*": [107, 120, 131, 135, 147, 162, 196, 215, 218, 320, 334, 336, 351, 390, 396], "ζ = 1/2": [100, 126, 127, 138, 143, 168, 170, 207, 227, 327, 333, 345, 348, 393, 402]}, "(0, 0, ζ)": {"ζ = 0": [0, 0, 0, 102, 126, 126, 182, 236, 236, 321, 324, 324, 350, 350, 415], "ζ = 1/4*": [31, 31, 48, 110, 125, 125, 178, 235, 235, 317, 324, 324, 350, 350, 410], "ζ = 1/2": [59, 59, 91, 122, 122, 129, 169, 233, 233, 307, 321, 321, 350, 350, 395], "ζ = 3/4*": [80, 80, 116, 116, 124, 147, 160, 229, 229, 295, 317, 317, 350, 350, 380], "ζ = 1": [90, 90, 112, 112, 138, 154, 156, 226, 226, 289, 315, 315, 349, 349, 373]}}, "density_of_states": {"bin_width_cm-1": 25, "percent_of_modes": [0, 0, 1, 5, 11, 13, 10, 4, 7, 8, 0, 0, 8, 18, 6, 8, 0]}, "mean_frequency_cm-1": 233, "mean_frequency_by_element_cm-1": {"Y": 135, "Ru": 194, "P": 321}, "debye_temperature_of_the_mean_frequency_K": 447, "widest_gap_cm-1": 39, "branch_groups": [{"branches": 9, "range_cm-1": [0, 250], "kinetic_energy_percent": {"Ru": 56, "Y": 33, "P": 11}}, {"branches": 6, "range_cm-1": [289, 415], "kinetic_energy_percent": {"P": 83, "Ru": 16}}], "zero_point_energy_meV_per_atom": 43.3, "vibrational_free_energy_meV_per_atom": {"50 K": 43, "100 K": 41, "200 K": 28, "298 K": 5, "600 K": -105, "1000 K": -309}, "vibrational_entropy_J_per_K_mol_atoms": {"50 K": 1.5, "100 K": 6.9, "200 K": 17.8, "298 K": 26.2, "600 K": 42.5, "1000 K": 55.0}, "isochoric_heat_capacity_J_per_K_mol_atoms": {"50 K": 4.2, "100 K": 11.7, "200 K": 19.5, "298 K": 22.2, "600 K": 24.2, "1000 K": 24.7}, "isochoric_specific_heat_at_298_K_J_per_g_K": 0.314, "mean_on_site_force_constant_N_per_m": {"Y": 101, "Ru": 260, "P": 197}, "rms_displacement_along_one_axis_at_298_K_Å": {"Y": 0.074, "Ru": 0.058, "P": 0.063}, "rms_displacement_along_one_axis_at_0_K_Å": {"Y": 0.039, "Ru": 0.032, "P": 0.043}, "rms_displacement_by_axis_at_298_K_Å": {"Y": {"c": 0.066, "perpendicular to c": 0.077}, "Ru": {"c": 0.071, "perpendicular to c": 0.05}, "P": {"c": 0.068, "perpendicular to c": 0.061}}}, "ground_state": {"method": "r²SCAN", "program": "dft", "energy_above_hull_meV_per_atom": 0, "magnetic_order": "none"}, "notes_on_the_results": {"notes": ["The zone's boundary is listed only where a wave doubles the cell. The softest mode there has 81% of its kinetic energy on Ru and 19% on P, and moves the atoms mostly perpendicular to c. Ru moves furthest."]}, "run_times": {"this_property": ["r²SCAN single point (5 atoms, 1,152 k-points): 13 s on 4 vCPUs (AMD EPYC).", "r²SCAN single point, 35 runs: from 11 s (5 atoms, 1,152 k-points) to 1.9 min (20 atoms, 288 k-points) on 16 vCPUs (AMD EPYC), summing to 21 min.", "phonopy, phonon spectrum and thermal properties from given force constants (5 atoms): 2 s on 4 vCPUs (AMD EPYC).", "phonopy, phonon density of states from given force constants (5 atoms): 2 s on 4 vCPUs (AMD EPYC).", "phonopy, phonon dispersion from given force constants (5 atoms): 2 s on 4 vCPUs (AMD EPYC).", "Together these used 5.7 vCPU-hours."]}}